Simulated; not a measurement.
{"formula": "SrMnAuP", "space_group": "P4/nmm", "property": "orbital make-up of the electronic states", "method": {"name": "r²SCAN, with Löwdin's projections of the states", "program": "our DFT code", "known_error": "In our tests on 61 crystals, our DFT code and VASP agreed within 0.05 eV on a centre and 1 point on a share nine times in ten, but another choice of orbitals often changes a share by 10 to 60% of itself, and typically moves a centre by 0.1 eV, or by 0.3 for an early metal's d and 0.7 for a metal's p."}, "notes": ["Our DFT code projects the states on free atoms' orbitals, made orthogonal by Löwdin's method, and our own script averages over energy, so counts and shares are approximate.", "A shell's centre is the mean energy of the middle 80% of its filled states, over all its element's atoms, and its marks are the means around their 10% and 90% points. Its count includes its share of the bonds, so a formally empty shell has one too.", "Energies are from the Fermi level, and states are counted down to −12 eV, or −17 for P 3p. A shell may have gaps between its marks, so its centre is a mean and needn't be a level. Weight in a distant band can pull a mark far out, and the centre too.", "Densities of states are of both spins, and are converged to about 5%, except beside narrow peaks and in dips. Those at the Fermi level are averaged over about 0.1 eV, so beside a steep edge they take in its tail.", "The rest of the states lies in shells that aren't named, such as most elements' outer s, or in no orbital, as between the atoms. Most metals' empty p shells aren't projected on, so their neighbours' counts and shares take in part of that weight.", "The empty d shell of Sr is projected on for the shares, and not for the counts.", "The d shell of Sr is wide enough to take in part of the neighbours' states, so its weight at the Fermi level can be too high.", "These states are calculated without spin–orbit coupling, which would split Au 5d.", "The remaining notes are on the crystal's structure and ground state.", "r²SCAN can give a metal moments that are too large, or that the real one lacks, and can choose the wrong order."], "structure": {"origin_choice": 2, "cell": {"a": 3.957, "c": 11.072}, "sites": [["Sr", "2c", 0.25, 0.25, 0.2699], ["Mn", "2a", 0.75, 0.25, 0], ["Au", "2b", 0.75, 0.25, 0.5], ["P", "2c", 0.25, 0.25, 0.8721]], "relaxed_in": "r²SCAN", "starting_structure": "a calculated one from the Alexandria database"}, "values": {"filled_shells": {"Mn 3d": {"electrons_per_atom": 5.6, "centre_eV": -3.7, "lower_mark_eV": -5.3, "upper_mark_eV": -1.7}, "Au 5d": {"electrons_per_atom": 9.8, "centre_eV": -4.63, "lower_mark_eV": -5.9, "upper_mark_eV": -3.3}, "P 3p": {"electrons_per_atom": 4.5, "centre_eV": -3.92, "lower_mark_eV": -5.7, "upper_mark_eV": -1.8}}, "states_at_the_fermi_level_per_eV_per_atom": 0.39, "mean_states_per_eV_per_atom_in_ranges_from_the_fermi_level": {"−1.5 to 0 eV": 0.19, "−0.3 to 0 eV": 0.24, "0 to 0.3 eV": 0.57, "0 to 1.5 eV": 0.77}, "shares_at_the_fermi_level_percent": {"Mn 3d": 38, "Sr 4d": 25, "P 3p": 3, "Au 5d": 3, "the rest": 30}, "states_at_the_fermi_level_per_eV_per_atom_of_its_element": {"Sr 4d": 0.39, "Mn 3d": 0.61, "Au 5d": 0.052, "P 3p": 0.054}}, "ground_state": {"method": "r²SCAN", "program": "our DFT code", "energy_above_hull_meV_per_atom": 61, "magnetic_order": "antiferromagnetic"}, "notes_on_the_results": {"notes": ["Within 1.5 eV of the Fermi level the density of states, per eV and atom and averaged over about 0.1 eV, is highest (1.12) at +1.30 eV. Within 1.5 eV of the Fermi level it is lowest (0.087) at −0.75 eV."]}, "run_times": {"this_property": ["Our DFT code, r²SCAN single point with density of states, 2 runs (16 atoms, 243 k-points, 867-point k-mesh for the density of states, spin-polarised): 29 to 37 s each on 16 vCPUs (AMD EPYC).", "Of these, the runs added for the analysis of the shells (methods run: r²SCAN) used 9.9 vCPU-minutes.", "Of these, the runs added for the analysis of the Fermi level (methods run: r²SCAN) used 7.7 vCPU-minutes.", "A calculation may also rest on runs that weren't added for it."]}}